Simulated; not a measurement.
{"formula": "CeMg2H7", "space_group": "P4_12_12", "property": "infrared spectrum", "method": {"name": "r²SCAN, from the harmonic vibrations at Γ and the Born charges, with those charges from Berry phases, and with the electronic permittivity in PBEsol+U (U = 4 eV on Ce)", "program": "dft", "known_error": "In our tests of r²SCAN on 200 measured infrared and Raman lines of 41 crystals, half of the frequencies were within 1.6% and nine in ten within 7%, soft ones worst, but no intensity was compared with a measurement; none of those tests was on a magnet."}, "notes": ["By symmetry, the optical modes are 14A1 + 16B1 + 14B2, seen in Raman spectra alone; 15A2, seen in infrared spectra alone; and 29E, seen in both Raman and infrared spectra.", "Only a few kinds of bond are examined in naming a mode's motion, so it may also stretch others.", "The lines are at their harmonic, transverse frequencies. Stability away from Γ wasn't calculated. Intensities are areas, averaged over directions and for a mole of the formula as it's written. A relative one has the largest as 100, and is null where symmetry forbids the line. Brackets give the direction of the field that is absorbed. Only the main shares of the kinetic energy are given.", "The remaining notes are on the crystal's structure and ground state.", "r²SCAN leaves the 4f electron of trivalent Ce at the Fermi level, which can make an insulator a metal. A partly filled 4f shell has several states in r²SCAN, and a calculation can end in one that is up to 0.1 eV per atom above the lowest.", "Beside the open 4f shell of trivalent Ce, Eu or Yb, the gap in r²SCAN usually opens at the 4f levels, and was 4 to 8 times too narrow in our tests on five oxides.", "r²SCAN can choose the wrong magnetic order, or give one to a crystal that really has none."], "caution": "The crystal's structure or ground state is in some doubt; see the notes after the results.", "structure": {"cell": {"a": 6.28, "c": 9.435}, "sites": [["Ce", "4a", 0.2277, 0.2277, 0], ["Mg", "8b", 0.025, 0.7372, 0.9004], ["H", "4a", 0.7413, 0.7413, 0], ["H", "8b", 0.0352, 0.9657, 0.3793], ["H", "8b", 0.0626, 0.4285, 0.8231], ["H", "8b", 0.1614, 0.6961, 0.5046]], "relaxed_in": "r²SCAN", "starting_structure": "a calculated one from the Materials Project"}, "values": {"infrared_active_lines": 44, "strongest_line_cm-1": 711, "its_intensity_km_per_mol": 4849, "total_intensity_km_per_mol": 24795, "highest_polar_longitudinal_frequency_cm-1": 1333, "lines": [{"frequency_cm-1": 92, "symmetry": "B1", "relative_intensity": null, "raman_active": true, "kinetic_energy": "Ce 86%"}, {"frequency_cm-1": 92, "symmetry": "A1", "relative_intensity": null, "raman_active": true, "kinetic_energy": "Ce 92%"}, {"frequency_cm-1": 111, "symmetry": "A2 (∥ c)", "relative_intensity": 0, "raman_active": false, "kinetic_energy": "Ce 82%, Mg 16%"}, {"frequency_cm-1": 114, "symmetry": "B2", "relative_intensity": null, "raman_active": true, "kinetic_energy": "Ce 82%, Mg 17%"}, {"frequency_cm-1": 118, "symmetry": "E (⊥ c)", "relative_intensity": 0, "raman_active": true, "kinetic_energy": "Ce 95%"}, {"frequency_cm-1": 132, "symmetry": "B1", "relative_intensity": null, "raman_active": true, "kinetic_energy": "Mg 79%"}, {"frequency_cm-1": 137, "symmetry": "E (⊥ c)", "relative_intensity": 0, "raman_active": true, "kinetic_energy": "Ce 93%"}, {"frequency_cm-1": 140, "symmetry": "B1", "relative_intensity": null, "raman_active": true, "kinetic_energy": "Ce 96%"}, {"frequency_cm-1": 140, "symmetry": "A2 (∥ c)", "relative_intensity": 0, "raman_active": false, "kinetic_energy": "Mg 73%, Ce 25%"}, {"frequency_cm-1": 166, "symmetry": "E (⊥ c)", "relative_intensity": 0, "raman_active": true, "kinetic_energy": "Mg 95%"}, {"frequency_cm-1": 177, "symmetry": "E (⊥ c)", "relative_intensity": 0, "raman_active": true, "kinetic_energy": "Mg 75%, Ce 23%"}, {"frequency_cm-1": 177, "symmetry": "A1", "relative_intensity": null, "raman_active": true, "kinetic_energy": "Mg 97%"}, {"frequency_cm-1": 180, "symmetry": "B1", "relative_intensity": null, "raman_active": true, "kinetic_energy": "Mg 92%"}, {"frequency_cm-1": 182, "symmetry": "A1", "relative_intensity": null, "raman_active": true, "kinetic_energy": "Mg 93%"}, {"frequency_cm-1": 224, "symmetry": "E (⊥ c)", "relative_intensity": 0, "raman_active": true, "kinetic_energy": "Mg 96%"}, {"frequency_cm-1": 238, "symmetry": "B1", "relative_intensity": null, "raman_active": true, "kinetic_energy": "Mg 97%"}, {"frequency_cm-1": 242, "symmetry": "B2", "relative_intensity": null, "raman_active": true, "kinetic_energy": "Mg 83%"}, {"frequency_cm-1": 243, "symmetry": "A2 (∥ c)", "relative_intensity": 0, "raman_active": false, "kinetic_energy": "Mg 80%, Ce 17%"}, {"frequency_cm-1": 248, "symmetry": "E (⊥ c)", "relative_intensity": 0, "raman_active": true, "kinetic_energy": "Mg 92%"}, {"frequency_cm-1": 261, "symmetry": "B2", "relative_intensity": null, "raman_active": true, "kinetic_energy": "Mg 96%"}, {"frequency_cm-1": 269, "symmetry": "A2 (∥ c)", "relative_intensity": 0, "raman_active": false, "kinetic_energy": "Mg 97%"}, {"frequency_cm-1": 269, "symmetry": "E (⊥ c)", "relative_intensity": 0, "raman_active": true, "kinetic_energy": "Mg 93%"}, {"frequency_cm-1": 283, "symmetry": "A1", "relative_intensity": null, "raman_active": true, "kinetic_energy": "Mg 97%"}, {"frequency_cm-1": 302, "symmetry": "E (⊥ c)", "relative_intensity": 0, "raman_active": true, "kinetic_energy": "Mg 98%"}, {"frequency_cm-1": 352, "symmetry": "B2", "relative_intensity": null, "raman_active": true, "kinetic_energy": "Mg 98%"}, {"frequency_cm-1": 419, "symmetry": "B1", "relative_intensity": null, "raman_active": true, "kinetic_energy": "H 89%"}, {"frequency_cm-1": 467, "symmetry": "A2 (∥ c)", "relative_intensity": 54, "raman_active": false, "kinetic_energy": "H 97%"}, {"frequency_cm-1": 544, "symmetry": "A1", "relative_intensity": null, "raman_active": true, "kinetic_energy": "H 99%", "motion": "stretches Mg–H"}, {"frequency_cm-1": 549, "symmetry": "E (⊥ c)", "relative_intensity": 51, "raman_active": true, "kinetic_energy": "H 98%"}, {"frequency_cm-1": 598, "symmetry": "B1", "relative_intensity": null, "raman_active": true, "kinetic_energy": "H 99%"}, {"frequency_cm-1": 607, "symmetry": "E (⊥ c)", "relative_intensity": 68, "raman_active": true, "kinetic_energy": "H 98%"}, {"frequency_cm-1": 625, "symmetry": "A1", "relative_intensity": null, "raman_active": true, "kinetic_energy": "H 97%"}, {"frequency_cm-1": 639, "symmetry": "A2 (∥ c)", "relative_intensity": 30, "raman_active": false, "kinetic_energy": "H 97%"}, {"frequency_cm-1": 672, "symmetry": "A2 (∥ c)", "relative_intensity": 9, "raman_active": false, "kinetic_energy": "H 99%", "motion": "stretches Mg–H"}, {"frequency_cm-1": 680, "symmetry": "E (⊥ c)", "relative_intensity": 0, "raman_active": true, "kinetic_energy": "H 98%"}, {"frequency_cm-1": 700, "symmetry": "B2", "relative_intensity": null, "raman_active": true, "kinetic_energy": "H 99%"}, {"frequency_cm-1": 711, "symmetry": "E (⊥ c)", "relative_intensity": 100, "raman_active": true, "kinetic_energy": "H 98%", "motion": "stretches Mg–H"}, {"frequency_cm-1": 744, "symmetry": "B1", "relative_intensity": null, "raman_active": true, "kinetic_energy": "H 99%", "motion": "stretches Mg–H"}, {"frequency_cm-1": 755, "symmetry": "E (⊥ c)", "relative_intensity": 6, "raman_active": true, "kinetic_energy": "H 99%"}, {"frequency_cm-1": 760, "symmetry": "B2", "relative_intensity": null, "raman_active": true, "kinetic_energy": "H 99%"}, {"frequency_cm-1": 768, "symmetry": "A1", "relative_intensity": null, "raman_active": true, "kinetic_energy": "H 100%"}, {"frequency_cm-1": 777, "symmetry": "E (⊥ c)", "relative_intensity": 26, "raman_active": true, "kinetic_energy": "H 99%", "motion": "stretches Mg–H"}, {"frequency_cm-1": 813, "symmetry": "B1", "relative_intensity": null, "raman_active": true, "kinetic_energy": "H 100%", "motion": "stretches Mg–H"}, {"frequency_cm-1": 816, "symmetry": "B2", "relative_intensity": null, "raman_active": true, "kinetic_energy": "H 99%", "motion": "stretches Mg–H"}, {"frequency_cm-1": 825, "symmetry": "A2 (∥ c)", "relative_intensity": 34, "raman_active": false, "kinetic_energy": "H 99%"}, {"frequency_cm-1": 831, "symmetry": "E (⊥ c)", "relative_intensity": 28, "raman_active": true, "kinetic_energy": "H 99%", "motion": "stretches Mg–H"}, {"frequency_cm-1": 853, "symmetry": "A2 (∥ c)", "relative_intensity": 0, "raman_active": false, "kinetic_energy": "H 98%", "motion": "stretches Mg–H"}, {"frequency_cm-1": 855, "symmetry": "A1", "relative_intensity": null, "raman_active": true, "kinetic_energy": "H 100%"}, {"frequency_cm-1": 882, "symmetry": "E (⊥ c)", "relative_intensity": 13, "raman_active": true, "kinetic_energy": "H 99%", "motion": "stretches Mg–H"}, {"frequency_cm-1": 923, "symmetry": "E (⊥ c)", "relative_intensity": 4, "raman_active": true, "kinetic_energy": "H 100%"}, {"frequency_cm-1": 927, "symmetry": "A2 (∥ c)", "relative_intensity": 39, "raman_active": false, "kinetic_energy": "H 99%", "motion": "stretches Mg–H"}, {"frequency_cm-1": 943, "symmetry": "B1", "relative_intensity": null, "raman_active": true, "kinetic_energy": "H 100%"}, {"frequency_cm-1": 947, "symmetry": "A1", "relative_intensity": null, "raman_active": true, "kinetic_energy": "H 100%"}, {"frequency_cm-1": 959, "symmetry": "E (⊥ c)", "relative_intensity": 3, "raman_active": true, "kinetic_energy": "H 100%"}, {"frequency_cm-1": 972, "symmetry": "B2", "relative_intensity": null, "raman_active": true, "kinetic_energy": "H 99%", "motion": "stretches Mg–H"}, {"frequency_cm-1": 982, "symmetry": "A2 (∥ c)", "relative_intensity": 0, "raman_active": false, "kinetic_energy": "H 100%", "motion": "stretches Mg–H"}, {"frequency_cm-1": 988, "symmetry": "B1", "relative_intensity": null, "raman_active": true, "kinetic_energy": "H 99%"}, {"frequency_cm-1": 1002, "symmetry": "B2", "relative_intensity": null, "raman_active": true, "kinetic_energy": "H 99%"}, {"frequency_cm-1": 1003, "symmetry": "E (⊥ c)", "relative_intensity": 19, "raman_active": true, "kinetic_energy": "H 99%", "motion": "stretches Mg–H"}, {"frequency_cm-1": 1024, "symmetry": "E (⊥ c)", "relative_intensity": 8, "raman_active": true, "kinetic_energy": "H 100%", "motion": "stretches Mg–H"}, {"frequency_cm-1": 1027, "symmetry": "A1", "relative_intensity": null, "raman_active": true, "kinetic_energy": "H 99%", "motion": "stretches Mg–H"}, {"frequency_cm-1": 1036, "symmetry": "B2", "relative_intensity": null, "raman_active": true, "kinetic_energy": "H 99%", "motion": "stretches Mg–H"}, {"frequency_cm-1": 1054, "symmetry": "E (⊥ c)", "relative_intensity": 0, "raman_active": true, "kinetic_energy": "H 100%"}, {"frequency_cm-1": 1055, "symmetry": "B1", "relative_intensity": null, "raman_active": true, "kinetic_energy": "H 100%", "motion": "stretches Mg–H"}, {"frequency_cm-1": 1070, "symmetry": "A1", "relative_intensity": null, "raman_active": true, "kinetic_energy": "H 100%", "motion": "stretches Mg–H"}, {"frequency_cm-1": 1074, "symmetry": "A2 (∥ c)", "relative_intensity": 1, "raman_active": false, "kinetic_energy": "H 100%"}, {"frequency_cm-1": 1098, "symmetry": "E (⊥ c)", "relative_intensity": 0, "raman_active": true, "kinetic_energy": "H 99%", "motion": "stretches Mg–H"}, {"frequency_cm-1": 1102, "symmetry": "B1", "relative_intensity": null, "raman_active": true, "kinetic_energy": "H 99%", "motion": "stretches Mg–H"}, {"frequency_cm-1": 1111, "symmetry": "E (⊥ c)", "relative_intensity": 2, "raman_active": true, "kinetic_energy": "H 100%", "motion": "stretches Mg–H"}, {"frequency_cm-1": 1119, "symmetry": "B2", "relative_intensity": null, "raman_active": true, "kinetic_energy": "H 100%"}, {"frequency_cm-1": 1128, "symmetry": "A1", "relative_intensity": null, "raman_active": true, "kinetic_energy": "H 99%", "motion": "stretches Mg–H"}, {"frequency_cm-1": 1141, "symmetry": "E (⊥ c)", "relative_intensity": 0, "raman_active": true, "kinetic_energy": "H 99%", "motion": "stretches Mg–H"}, {"frequency_cm-1": 1178, "symmetry": "A2 (∥ c)", "relative_intensity": 4, "raman_active": false, "kinetic_energy": "H 99%", "motion": "stretches Mg–H"}, {"frequency_cm-1": 1179, "symmetry": "E (⊥ c)", "relative_intensity": 0, "raman_active": true, "kinetic_energy": "H 100%", "motion": "stretches Mg–H"}, {"frequency_cm-1": 1179, "symmetry": "B1", "relative_intensity": null, "raman_active": true, "kinetic_energy": "H 99%", "motion": "stretches Mg–H"}, {"frequency_cm-1": 1195, "symmetry": "B2", "relative_intensity": null, "raman_active": true, "kinetic_energy": "H 100%", "motion": "stretches Mg–H"}, {"frequency_cm-1": 1207, "symmetry": "A1", "relative_intensity": null, "raman_active": true, "kinetic_energy": "H 100%", "motion": "stretches Mg–H"}, {"frequency_cm-1": 1226, "symmetry": "B1", "relative_intensity": null, "raman_active": true, "kinetic_energy": "H 100%", "motion": "stretches Mg–H"}, {"frequency_cm-1": 1228, "symmetry": "B2", "relative_intensity": null, "raman_active": true, "kinetic_energy": "H 100%"}, {"frequency_cm-1": 1237, "symmetry": "E (⊥ c)", "relative_intensity": 0, "raman_active": true, "kinetic_energy": "H 99%", "motion": "stretches Mg–H"}, {"frequency_cm-1": 1246, "symmetry": "E (⊥ c)", "relative_intensity": 4, "raman_active": true, "kinetic_energy": "H 99%", "motion": "stretches Mg–H"}, {"frequency_cm-1": 1258, "symmetry": "A2 (∥ c)", "relative_intensity": 0, "raman_active": false, "kinetic_energy": "H 100%", "motion": "stretches Mg–H"}, {"frequency_cm-1": 1262, "symmetry": "B2", "relative_intensity": null, "raman_active": true, "kinetic_energy": "H 100%", "motion": "stretches Mg–H"}, {"frequency_cm-1": 1262, "symmetry": "E (⊥ c)", "relative_intensity": 1, "raman_active": true, "kinetic_energy": "H 100%", "motion": "stretches Mg–H"}, {"frequency_cm-1": 1293, "symmetry": "A1", "relative_intensity": null, "raman_active": true, "kinetic_energy": "H 100%", "motion": "stretches Mg–H"}, {"frequency_cm-1": 1311, "symmetry": "A2 (∥ c)", "relative_intensity": 3, "raman_active": false, "kinetic_energy": "H 100%", "motion": "stretches Mg–H"}, {"frequency_cm-1": 1320, "symmetry": "B1", "relative_intensity": null, "raman_active": true, "kinetic_energy": "H 100%", "motion": "stretches Mg–H"}, {"frequency_cm-1": 1331, "symmetry": "E (⊥ c)", "relative_intensity": 1, "raman_active": true, "kinetic_energy": "H 100%", "motion": "stretches Mg–H"}]}, "ground_state": {"method": "r²SCAN", "program": "dft", "energy_above_hull_meV_per_atom": 4, "magnetic_order": "ferromagnetic", "kind_of_order_is_decided_in_this_method": false}, "notes_on_the_results": {"notes": ["HSE06 gave no electronic permittivity. Its response stopped, since the state that its electrons had reached wasn't a minimum of the energy. So PBEsol stood in for HSE06, with a U of 4 eV on Ce. In our tests PBEsol+U's value was 8 to 34% above HSE06's in seven magnets, and 81% in one with a narrow gap, so it doesn't compare well with another crystal's in HSE06.", "The Born charges, as means over directions and each element's atoms, are 3.22 for Ce, 2.08 for Mg and −1.05 for H. A line's dipole needn't follow from the mean Born charges, since their principal values run from −1.40 to −0.76 for H.", "The open shell's electrons have several states, with different dipoles. All the moved cells for the Born charges took their starting electrons from the resting crystal, and each one's energy shows that it kept that state.", "With an atom moved, some runs found a state of the electrons up to 9 meV lower in their cell of 40 atoms. So the state of the ground state's own run, which the vibrations and the Born charges are for, isn't this method's lowest, and may be a saddle point. The lower one may have other charges.", "In the state that the vibrations and the Born charges are for, the structure isn't fully relaxed, and has forces of up to 0.04 eV/Å.", "In a further calculation of this crystal's vibrations in PBEsol+U, the DFT code warned that the electrons are unstable, or barely stable, in that functional. So its electronic permittivity is less sure than usual, as is all that rests on it.", "The remaining notes are on the crystal's structure and ground state.", "The magnetic order is undecided, since the lowest states are too close to rank with confidence.", "The gap depends on the order: in r²SCAN and on the same k-points, another state, with opposed spins and no net moment, has a gap that is 0.08 eV wider."]}, "run_times": {"this_property": ["r²SCAN finite-difference Γ-point phonons with their ground state (40 atoms, 100 k-points, spin-polarised): 38 min on 16 vCPUs (AMD EPYC).", "r²SCAN single point with Berry-phase polarisation, 31 runs (40 atoms, 144 k-points, spin-polarised): 2.2 to 28 min each on 16 vCPUs (AMD EPYC), summing to 8.3 h.", "r²SCAN series of single points with Berry-phase polarisation, all started from the first one's electrons, 6 runs (40 atoms, 144 k-points, spin-polarised): from 15 min to 22 min (both of those: 7 cells) on 16 vCPUs (Intel Xeon), summing to 1.8 h.", "HSE06 single point (40 atoms, 36 k-points, spin-polarised): 11 min on 16 vCPUs (AMD EPYC).", "HSE06 DFPT permittivity and Born charges with their ground state, stopped by an error, 2 runs (40 atoms, 36 k-points, spin-polarised): 19 to 20 min each on 32 vCPUs (AMD EPYC).", "PBEsol+U single point, 2 runs (40 atoms, 36 k-points, spin-polarised): 45 to 78 s each on 4 vCPUs (AMD EPYC).", "PBEsol+U single point (40 atoms, 100 k-points, spin-polarised): 28 s on 16 vCPUs (AMD EPYC).", "PBEsol+U search for the lowest filling of the orbitals (40 atoms, 8 k-points, spin-polarised, light settings): 64 s on 4 vCPUs (AMD EPYC).", "PBEsol+U single point with band energies, 3 runs (40 atoms, 100 k-points, spin-polarised): from 33 s (bands at 11 k-points) to 49 s (bands at 43 k-points) on 16 vCPUs (AMD EPYC), summing to 2.0 min.", "PBEsol+U DFPT permittivity and Born charges with their ground state (40 atoms, 36 k-points, 384-point k-mesh for the field's response in a reduced basis, spin-polarised): 3.7 min on 16 vCPUs (AMD EPYC).", "Together these used 198 vCPU-hours."]}}